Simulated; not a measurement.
{"formula": "Li2IrO4", "space_group": "C2/m", "property": "plasma frequency and Fermi velocity", "method": {"name": "r²SCAN", "program": "The DFT code and BoltzTraP2 26.3.1", "known_error": "In our tests on 28 metals, its plasma frequencies missed the measured ones by 13% in the median and were mostly too high, most of all in the magnets Fe and FeSn, at 1.7 and 2.6 times the measured."}, "notes": ["BoltzTraP2 interpolated the bands from 7596 irreducible k-points. The sums over the Fermi surface are at 300 K, without spin–orbit coupling. The plasma frequency is Drude's, unscreened. All electrons are taken to have one mean free path λ, which isn't calculated. Correlations that make electrons heavier are left out.", "These are the figures of the magnetic order that is given, and can change much with that order.", "The remaining notes are on the crystal's structure and ground state.", "The ground state's two gaps alone don't show whether spin–orbit coupling has inverted the bands.", "Without a U, r²SCAN can turn an insulating oxide or halide with moments into a metal.", "The magnetic orders were compared without spin–orbit coupling, which is strong on Ir, and can change which is lowest.", "r²SCAN can give a metal moments that are too large, or that the real one lacks, and can choose the wrong order."], "caution": "Some of these results are doubtful; see the notes after them.", "values": {"plasma_frequency_eV": 0.62, "rms_fermi_velocity_1e5_m_per_s": 1.15, "resistivity_times_mean_free_path_1e-16_ohm_m2": 164, "lowest_plasma_frequency_eV": 0.16, "highest_plasma_frequency_eV": 0.94, "resistivity_times_mean_free_path_along_best_axis_1e-16_ohm_m2": 77.1, "resistivity_times_mean_free_path_along_worst_axis_1e-16_ohm_m2": null}, "structure": {"cell": {"a": 10.768, "b": 3.097, "c": 4.873, "beta": 107.99}, "sites": [["Li", "4i", 0.3335, 0, 0.4198], ["Ir", "2a", 0, 0, 0], ["O", "4i", 0.1418, 0, 0.3289], ["O", "4i", 0.4271, 0, 0.1498]], "relaxed_in": "r²SCAN", "starting_structure": "a calculated one from the Open Quantum Materials Database"}, "ground_state": {"method": "r²SCAN", "program": "dft", "energy_above_hull_meV_per_atom": 57, "magnetic_order": "antiferromagnetic", "kind_of_order_is_decided_in_this_method": false}, "notes_on_the_results": {"notes": ["The plasma frequency is 0.94 eV along b, 0.47 at 4° from c and 0.16 at 4° from the normal to the bc plane, with a root mean square of 0.62. On their own k-mesh, these sums have 0.12 states per eV and atom at the Fermi level.", "The resistivity times λ is 77.1 × 10⁻¹⁶ Ω m² along b, 218 at 6° from c and 1300 at 6° from the normal to the bc plane, with a harmonic mean of 164. A product of over 999 isn't given as a value, since it is only rough, and the k-mesh's noise can make it far too low.", "A plasma frequency under 0.2 eV may be mostly the k-mesh's noise.", "In this method it has few carriers, whose number rests on a slight overlap of the bands, so these figures are only rough.", "The remaining notes are on the crystal's structure and ground state.", "The magnetic order is undecided, since the lowest states are too close to rank with confidence."]}, "run_times": {"this_property": ["r²SCAN single point with band energies, 21 runs (14 atoms, 576 k-points, spin-polarised): from 17 s (bands at 320 k-points) to 83 s (bands at 383 k-points) on 16 vCPUs, summing to 16 min.", "BoltzTraP2, band interpolation and Boltzmann transport, 4 runs (14 atoms, 8 bands): from 3 s (383 irreducible k-points) to 41 s (2,743 irreducible k-points) on 4 vCPUs, summing to 53 s.", "BoltzTraP2, band interpolation and Boltzmann transport (14 atoms, 8 bands, 7,596 irreducible k-points): 2.9 min on 32 vCPUs (AMD EPYC).", "Together these used 5.9 vCPU-hours."]}}